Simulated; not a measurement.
{"material": "amorphous SiO₂/largely crystalline HfO₂ with an oxide layer of 50% Po and 50% Ti", "family": "dipole layers between amorphous silica and largely crystalline hafnia", "design": {"dopant": "Po", "codopant": "Ti", "share": 50}, "added_cations_1e14_per_cm2": {"Po": 3.63, "Ti": 3.63}, "method": "Learned potentials made this structure. NEP89 quenched the two films, and PET-MAD relaxed them, and then, with every mass set to 25 u, melted the middle of the stack at 5000 K, held it at 3200 K for 4.5 ps, cooled it to 1400 K in 9 ps and then to 100 K, and relaxed it. r²SCAN at 500 eV (PAW, Γ point, dipole correction) then relaxed it for up to 12 steps, towards 0.12 eV/Å. Atoms tagged 0 stayed where the potentials put them, and those tagged 2 moved as one body. The undoped stacks' and crystalline oxides' values were calculated beforehand in the DFT code, with the same PAW files. A threshold shift is the vacuum step of a blank, which is the same stack with a layer of HfO₂, less this stack's.", "check_against_measurements": "This method missed its check: for six elements, differences between mean shifts were 0.32 V off, where 0.25 was allowed and predicting no change gives 0.44. That supports a large change's direction, and not its size. The other quantities are unchecked. No measured shift was compared for Po. Measured with Ti alone, in other stacks: about +0.25 V for 1 nm of its oxide (Maeng et al., Applied Physics Letters 96, 082905, 2010).", "limits": "There is no silicon channel, gate metal or fixed charge, and the layer was put at the interface by hand. The potentials have no explicit long-range electrostatics. PET-MAD's energies favour large dipoles more than r²SCAN's do, so it probably exaggerates differences between layers. The slab's free faces can set its gap. The melt's height is fixed by an assumed volume for each oxide, which the added thickness mostly repeats.", "note": "This is one small glass. Its step scatters from glass to glass by 0.6 to 1.2 V, depending on the layer, so only the mean of many is a prediction. A state's shares are as the DFT code divides it among the atoms, and another division would give other shares.", "zero_of_the_shifts": "The blank only adds HfO₂ to HfO₂, which should shift nothing, yet its vacuum step lies 0.26 ± 0.05 V from that of the stack with no layer, for an unknown cause. So the zero of these shifts is unsure by about that much, and those from the blank were mostly more negative than the measured ones.", "threshold_shift_of_all_cells_V": {"mean": -0.823, "standard_error": 0.069, "cells": 125, "mean_from_the_stack_with_no_layer": -0.55}, "r2SCAN": {"vacuum_step_hafnia_less_silica_eV": -1.073, "slab_gap_eV": 3.329, "highest_filled_state_shares": {"Si": 0.0, "O": 0.96, "Hf": 0.04, "Ti": 0.0, "Po": 0.0}, "lowest_empty_state_shares": {"Si": 0.0, "O": 0.27, "Hf": 0.11, "Ti": 0.55, "Po": 0.06}, "threshold_shift_V": -0.453, "largest_force_left_eV_per_angstrom": 0.098, "dopants": {"Po": {"effective_coordination_number": 3.41, "oxygen_bond_angstrom": 2.054, "share_of_its_oxygens_on_Si": 0.5, "share_of_its_oxygens_on_Hf": 0.21}, "Ti": {"effective_coordination_number": 4.18, "oxygen_bond_angstrom": 1.851, "share_of_its_oxygens_on_Si": 0.22, "share_of_its_oxygens_on_Hf": 0.67}}, "Si_O_Si_bridges": 40, "oxygens_on_one_Si": 16, "O_O_bonds": 0}, "structure_from_the_learned_potentials": {"cell_angstrom": [10.5, 10.5, 30.0], "elements": "Si Si O O Si O Si O Si Si O O O O O O Si O O Si O O Si O O O O O Si O O O O Si O O Si Si O O Si O Si Si O O Si Si O O O O O O Si O O O O O O O Si O O Si O Si Si O O Si O O O Hf Hf O Hf Hf O Hf Hf O O O O O O Hf O O O O O O O O O Hf Hf O O O Hf Hf O O O Hf O O O O Hf O Hf O O Hf Hf O Hf Hf Hf Hf O O O O O Hf O Hf O O O O O Hf O O O Hf O O O O Ti Ti O O Po O O O O O O O O Ti Ti O Po O Po Po", "tags": "101011110001111000100001101100000001100111100011101010011100011000010001112212221112122122111221222121121112122221211122121121211122221121211122111111111111111111111111", "positions_angstrom": [[0.796, 2.705, 12.312], [3.743, 7.962, 6.518], [4.216, 2.776, 12.88], [6.683, 7.696, 8.413], [9.193, 4.704, 13.348], [0.818, 10.186, 9.448], [7.936, 9.458, 11.473], [2.7, 5.606, 9.54], [7.82, 4.75, 7.571], [2.595, 2.684, 7.847], [5.491, 1.182, 6.684], [1.28, 2.045, 13.718], [0.006, 3.605, 15.95], [7.493, 8.232, 12.451], [6.745, 9.767, 10.367], [7.615, 5.301, 9.089], [2.109, 6.927, 8.827], [10.08, 1.79, 8.684], [6.325, 6.608, 10.861], [6.416, 6.373, 9.297], [4.412, 10.348, 8.646], [3.906, 3.559, 8.166], [4.159, 0.345, 7.11], [6.044, 6.251, 13.431], [3.446, 5.288, 13.167], [9.396, 4.462, 7.407], [6.143, 1.349, 13.585], [4.802, 0.772, 11.187], [6.806, 7.455, 6.801], [1.114, 6.364, 7.695], [6.284, 1.548, 9.181], [2.072, 2.208, 9.283], [2.573, 7.153, 5.666], [4.028, 4.717, 9.287], [5.128, 5.672, 8.634], [0.491, 1.554, 11.228], [10.473, 8.804, 9.668], [6.64, 1.864, 7.615], [7.368, 5.939, 6.545], [4.402, 4.202, 10.777], [1.21, 8.476, 15.66], [9.961, 3.578, 12.476], [3.91, 0.607, 17.406], [9.496, 8.738, 6.873], [3.752, 9.564, 6.218], [1.523, 3.654, 7.174], [4.76, 1.245, 12.72], [0.769, 1.29, 9.668], [1.985, 3.673, 11.793], [0.493, 5.216, 5.478], [3.946, 7.888, 11.708], [6.892, 3.44, 7.338], [8.201, 3.901, 14.335], [9.544, 8.254, 8.434], [1.056, 6.641, 6.103], [1.178, 7.732, 9.894], [8.369, 5.691, 12.354], [0.107, 0.038, 18.745], [3.296, 7.754, 8.082], [2.926, 1.389, 6.957], [8.011, 1.134, 7.218], [1.324, 9.789, 14.674], [3.517, 4.037, 12.122], [10.473, 7.84, 5.921], [5.292, 7.533, 6.185], [9.605, 1.288, 7.19], [10.063, 10.273, 6.808], [5.543, 0.265, 9.832], [0.107, 3.94, 6.47], [7.954, 8.522, 6.331], [10.096, 2.412, 6.081], [7.096, 6.674, 12.271], [3.072, 7.398, 18.793], [6.912, 2.119, 15.975], [1.765, 4.027, 22.705], [8.485, 0.526, 24.087], [4.226, 4.138, 20.414], [4.483, 7.531, 22.512], [3.238, 0.528, 24.097], [5.899, 2.277, 22.986], [8.234, 3.845, 18.344], [8.256, 8.019, 16.462], [1.608, 9.23, 19.071], [9.736, 4.03, 22.501], [0.231, 2.266, 20.888], [9.734, 0.528, 22.505], [4.534, 2.281, 24.463], [5.645, 9.33, 20.78], [4.484, 0.531, 22.509], [0.652, 5.778, 22.987], [3.095, 9.312, 20.566], [7.622, 9.625, 15.372], [8.325, 2.172, 20.232], [9.733, 7.529, 22.502], [1.764, 7.53, 22.707], [8.617, 5.99, 16.887], [9.782, 2.28, 24.461], [7.342, 9.279, 24.511], [7.341, 5.774, 24.516], [4.419, 7.823, 17.229], [5.899, 9.278, 22.989], [8.35, 5.813, 20.005], [2.984, 5.784, 20.725], [2.091, 2.278, 24.522], [9.527, 7.495, 20.369], [6.771, 2.331, 18.909], [0.445, 7.481, 18.981], [2.092, 9.278, 24.521], [0.305, 5.749, 20.863], [3.236, 7.528, 24.098], [7.014, 0.528, 22.695], [4.484, 4.035, 22.511], [1.764, 0.528, 22.708], [0.877, 5.77, 17.024], [0.651, 2.277, 22.99], [3.129, 2.419, 20.692], [7.124, 5.812, 18.307], [5.519, 5.807, 20.935], [9.783, 9.274, 24.461], [8.488, 7.524, 24.088], [9.5, 3.893, 20.366], [7.34, 2.275, 24.51], [4.038, 0.784, 20.388], [4.258, 7.494, 20.489], [0.65, 9.277, 22.99], [1.635, 5.77, 19.172], [7.014, 4.028, 22.696], [5.64, 7.53, 18.924], [10.152, 8.295, 15.985], [3.703, 0.291, 13.492], [7.01, 7.526, 22.703], [3.236, 4.028, 24.098], [9.783, 5.775, 24.458], [8.487, 4.025, 24.086], [0.405, 9.252, 20.89], [6.222, 4.774, 16.603], [4.534, 5.778, 24.473], [4.135, 3.395, 15.868], [2.091, 5.778, 24.518], [9.677, 0.549, 20.369], [0.262, 4.193, 18.847], [2.884, 0.318, 18.644], [4.536, 9.28, 24.467], [5.897, 5.775, 22.994], [3.101, 4.388, 18.597], [1.838, 7.234, 14.753], [6.329, 7.376, 16.581], [4.738, 9.774, 17.014], [9.801, 4.515, 17.24], [2.304, 0.773, 14.549], [2.159, 8.736, 16.945], [7.211, 0.301, 18.714], [1.492, 5.153, 15.179], [8.366, 9.274, 20.64], [5.702, 2.237, 20.702], [3.78, 6.067, 16.425], [4.877, 1.592, 18.303], [8.232, 0.206, 12.446], [5.663, 4.231, 18.855], [8.159, 7.985, 18.484], [10.279, 5.64, 14.125], [4.367, 4.488, 17.199], [6.972, 9.216, 19.466], [3.022, 1.125, 16.158], [4.146, 7.276, 13.477], [9.367, 9.012, 10.827], [6.146, 3.675, 14.875], [7.992, 0.843, 14.445]]}, "structure_after_r2SCAN": {"cell_angstrom": [10.5, 10.5, 30.0], "elements": "Si Si O O Si O Si O Si Si O O O O O O Si O O Si O O Si O O O O O Si O O O O Si O O Si Si O O Si O Si Si O O Si Si O O O O O O Si O O O O O O O Si O O Si O Si Si O O Si O O O Hf Hf O Hf Hf O Hf Hf O O O O O O Hf O O O O O O O O O Hf Hf O O O Hf Hf O O O Hf O O O O Hf O Hf O O Hf Hf O Hf Hf Hf Hf O O O O O Hf O Hf O O O O O Hf O O O Hf O O O O Ti Ti O O Po O O O O O O O O Ti Ti O Po O Po Po", "tags": "101011110001111000100001101100000001100111100011101010011100011000010001112212221112122122111221222121121112122221211122121121211122221121211122111111111111111111111111", "positions_angstrom": [[0.594, 2.735, 12.273], [3.743, 7.962, 6.518], [3.91, 2.664, 12.824], [6.683, 7.696, 8.413], [8.832, 4.575, 13.306], [0.849, 10.188, 9.424], [7.93, 9.493, 11.489], [2.699, 5.606, 9.531], [7.82, 4.75, 7.571], [2.595, 2.684, 7.847], [5.491, 1.182, 6.684], [1.049, 2.091, 13.692], [-0.464, 3.557, 15.956], [7.525, 8.213, 12.408], [6.723, 9.793, 10.396], [7.615, 5.301, 9.089], [2.109, 6.927, 8.827], [10.08, 1.79, 8.684], [6.19, 6.665, 10.835], [6.416, 6.373, 9.297], [4.412, 10.348, 8.646], [3.906, 3.559, 8.166], [4.159, 0.345, 7.11], [5.854, 6.454, 13.442], [3.372, 5.191, 13.191], [9.396, 4.462, 7.407], [5.871, 1.289, 13.563], [4.694, 0.739, 11.138], [6.806, 7.455, 6.801], [1.114, 6.364, 7.695], [6.284, 1.548, 9.181], [2.072, 2.208, 9.283], [2.573, 7.153, 5.666], [4.028, 4.717, 9.287], [5.128, 5.672, 8.634], [0.422, 1.553, 11.198], [10.475, 8.822, 9.665], [6.64, 1.864, 7.615], [7.368, 5.939, 6.545], [4.29, 4.152, 10.79], [0.753, 8.466, 15.542], [9.707, 3.523, 12.433], [3.433, 0.61, 17.356], [9.496, 8.738, 6.873], [3.752, 9.564, 6.218], [1.523, 3.654, 7.174], [4.511, 1.152, 12.672], [0.769, 1.287, 9.655], [1.754, 3.758, 11.778], [0.493, 5.216, 5.478], [3.704, 7.797, 11.646], [6.892, 3.44, 7.338], [7.782, 3.717, 14.184], [9.544, 8.254, 8.434], [1.056, 6.641, 6.103], [1.163, 7.731, 9.887], [8.056, 5.579, 12.305], [-0.475, 0.107, 18.675], [3.296, 7.754, 8.082], [2.926, 1.389, 6.957], [8.011, 1.134, 7.218], [0.938, 9.755, 14.519], [3.323, 3.993, 12.084], [10.473, 7.84, 5.921], [5.292, 7.533, 6.185], [9.605, 1.288, 7.19], [10.063, 10.273, 6.808], [5.526, 0.269, 9.828], [0.107, 3.94, 6.47], [7.954, 8.522, 6.331], [10.096, 2.412, 6.081], [6.932, 6.724, 12.257], [2.546, 7.419, 18.717], [6.494, 2.107, 16.032], [1.142, 4.076, 22.64], [7.861, 0.575, 24.022], [3.662, 4.161, 20.345], [3.86, 7.581, 22.446], [2.615, 0.577, 24.031], [5.276, 2.327, 22.921], [7.718, 3.868, 18.278], [7.793, 8.024, 16.411], [1.03, 9.3, 18.987], [9.112, 4.08, 22.436], [-0.366, 2.296, 20.811], [9.111, 0.578, 22.44], [3.911, 2.331, 24.398], [5.045, 9.39, 20.68], [3.86, 0.581, 22.444], [0.028, 5.827, 22.922], [2.489, 9.354, 20.482], [7.186, 9.652, 15.331], [7.73, 2.255, 20.226], [9.109, 7.579, 22.437], [1.141, 7.579, 22.642], [8.142, 6.01, 16.832], [9.159, 2.33, 24.396], [6.719, 9.328, 24.446], [6.718, 5.823, 24.451], [3.92, 7.834, 17.19], [5.275, 9.327, 22.924], [7.786, 5.866, 19.92], [2.403, 5.808, 20.661], [1.468, 2.328, 24.457], [8.98, 7.543, 20.303], [6.242, 2.376, 18.857], [-0.084, 7.528, 18.913], [1.469, 9.328, 24.456], [-0.282, 5.809, 20.793], [2.613, 7.578, 24.033], [6.39, 0.577, 22.63], [3.861, 4.085, 22.446], [1.14, 0.578, 22.643], [0.39, 5.79, 16.962], [0.028, 2.327, 22.925], [2.537, 2.458, 20.589], [6.604, 5.851, 18.236], [4.93, 5.845, 20.866], [9.16, 9.324, 24.396], [7.864, 7.574, 24.023], [8.948, 3.937, 20.318], [6.717, 2.325, 24.445], [3.452, 0.823, 20.332], [3.692, 7.516, 20.421], [0.027, 9.327, 22.925], [1.09, 5.813, 19.108], [6.391, 4.077, 22.631], [5.12, 7.528, 18.874], [9.686, 8.306, 15.851], [3.44, 0.17, 13.39], [6.387, 7.575, 22.638], [2.613, 4.077, 24.032], [9.159, 5.825, 24.393], [7.864, 4.075, 24.021], [-0.204, 9.305, 20.804], [5.755, 4.808, 16.517], [3.91, 5.828, 24.408], [3.676, 3.394, 15.791], [1.467, 5.828, 24.452], [9.052, 0.593, 20.298], [-0.262, 4.232, 18.809], [2.343, 0.365, 18.537], [3.912, 9.33, 24.402], [5.273, 5.825, 22.929], [2.584, 4.435, 18.504], [1.399, 7.192, 14.692], [5.851, 7.402, 16.535], [4.288, 9.776, 17.045], [9.295, 4.502, 17.197], [1.994, 0.688, 14.405], [1.667, 8.756, 16.849], [6.759, 0.362, 18.714], [1.034, 5.168, 15.176], [7.761, 9.288, 20.619], [5.103, 2.29, 20.632], [3.324, 6.071, 16.364], [4.372, 1.627, 18.227], [8.15, 0.218, 12.52], [5.138, 4.278, 18.782], [7.655, 8.045, 18.426], [9.834, 5.559, 14.137], [3.882, 4.495, 17.131], [6.418, 9.258, 19.411], [2.646, 1.067, 16.021], [3.888, 7.201, 13.411], [9.37, 9.118, 10.811], [5.735, 3.585, 14.896], [7.679, 0.846, 14.462]]}, "run_times": ["melt and quench of 2 cells with the learned potential PET-MAD, 64 runs (168 atoms): 2,137 to 4,847 s each on 4 vCPUs (AMD EPYC, Intel Xeon).", "r²SCAN relaxation, 127 runs (168 atoms): 443 to 2,405 s each on 16 vCPUs (AMD EPYC, Intel Xeon).", "HSE06 single point, 4 runs (168 atoms): 873 to 1,854 s each on 16 vCPUs (AMD EPYC, Intel Xeon)."]}